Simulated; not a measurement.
{"formula": "Y2TiRh4P3", "space_group": "P-4m2", "property": "orbital make-up of the electronic states", "method": {"name": "r²SCAN, with Löwdin's projections of the states", "program": "our DFT code", "known_error": "In our tests on 61 crystals, our DFT code and VASP agreed within 0.05 eV on a centre and 1 point on a share nine times in ten, but another choice of orbitals often changes a share by 10 to 60% of itself, and typically moves a centre by 0.1 eV, or by 0.3 for an early metal's d and 0.7 for a metal's p."}, "notes": ["Our DFT code projects the states on free atoms' orbitals, made orthogonal by Löwdin's method, and our own script averages over energy, so counts and shares are approximate.", "A shell's centre is the mean energy of the middle 80% of its filled states, over all its element's atoms, and its marks are the means around their 10% and 90% points. Its count includes its share of the bonds, so a formally empty shell has one too.", "Energies are from the Fermi level, and states are counted down to −12 eV, or −17 for Y 4d, Ti 3d and P 3p. A shell may have gaps between its marks, so its centre is a mean and needn't be a level. Weight in a distant band can pull a mark far out, and the centre too.", "Densities of states are of both spins, and are converged to about 5%, except beside narrow peaks and in dips. Those at the Fermi level are averaged over about 0.1 eV, so beside a steep edge they take in its tail.", "The rest of the states lies in shells that aren't named, such as most elements' outer s, or in no orbital, as between the atoms. Most metals' empty p shells aren't projected on, so their neighbours' counts and shares take in part of that weight.", "The d shell of Y is wide enough to take in part of the neighbours' states, so its weight in the filled states and at the Fermi level can be too high."], "values": {"filled_shells": {"Y 4d": {"electrons_per_atom": 2.1, "centre_eV": -2.92, "lower_mark_eV": null, "upper_mark_eV": -0.4}, "Ti 3d": {"electrons_per_atom": 2.9, "centre_eV": -2.39, "lower_mark_eV": -5.3, "upper_mark_eV": -0.2}, "Rh 4d": {"electrons_per_atom": 8.3, "centre_eV": -3.35, "lower_mark_eV": -5.7, "upper_mark_eV": -1.4}, "P 3p": {"electrons_per_atom": 3.6, "centre_eV": -4.74, "lower_mark_eV": -6.5, "upper_mark_eV": -1.1}}, "states_at_the_fermi_level_per_eV_per_atom": 0.51, "mean_states_per_eV_per_atom_in_ranges_from_the_fermi_level": {"−1.5 to 0 eV": 0.57, "−0.3 to 0 eV": 0.54, "0 to 0.3 eV": 0.58, "0 to 1.5 eV": 0.5}, "shares_at_the_fermi_level_percent": {"Rh 4d": 29, "Ti 3d": 23, "Y 4d": 21, "P 3p": 16, "the rest": 11}, "states_at_the_fermi_level_per_eV_per_atom_of_its_element": {"Y 4d": 0.55, "Ti 3d": 1.17, "Rh 4d": 0.36, "P 3p": 0.27}}, "structure": {"cell": {"a": 3.943, "c": 10.462}, "sites": [["Y", "2g", 0, 0.5, 0.2685], ["Ti", "1a", 0, 0, 0], ["Rh", "1c", 0.5, 0.5, 0.5], ["Rh", "1d", 0, 0, 0.5], ["Rh", "2g", 0, 0.5, 0.8584], ["P", "1b", 0.5, 0.5, 0], ["P", "2g", 0, 0.5, 0.6363]], "relaxed_in": "r²SCAN", "starting_structure": "a calculated one from the Alexandria database"}, "ground_state": {"method": "r²SCAN", "program": "our DFT code", "energy_above_hull_meV_per_atom": 59, "magnetic_order": "none"}, "notes_on_the_results": {"notes": ["Part of Y 4d lies far down, among the s bands, which pull its lower mark down to −8.3 eV, so that isn't given as a value.", "Within 1.5 eV of the Fermi level the density of states, per eV and atom and averaged over about 0.1 eV, is highest (0.81) at −1.00 eV. Within 1.5 eV of the Fermi level it is lowest (0.37) at +0.40 eV."]}, "run_times": {"this_property": ["Our DFT code, r²SCAN single point with density of states (10 atoms, 324 k-points, 2,023-point k-mesh for the density of states): 21 s on 16 vCPUs (AMD EPYC)."]}}